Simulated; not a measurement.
{"formula": "Ba2ZnSnS5", "space_group": "Cmc2_1", "property": "phonon spectrum", "method": {"name": "harmonic phonons by finite displacements in r²SCAN+rVV10", "program": "The DFT code for the forces and phonopy 4.13 for the interpolation, with our own scripts for the force constants and sums", "known_error": "In our tests of r²SCAN on insulators without moments, the highest optical frequency at Γ, without any longitudinal shift, was typically 1.3% from the measured one (91 crystals) and the entropy at 298 K 1.2% (62), with nine in ten within about 6 and 4%, but one soft polar mode was 30% too low."}, "notes": ["The force constants are from frozen waves at 6 distinct wavevectors, on a superlattice that is at least 8 Å across.", "The LO–TO splitting is from Born charges and ε∞ found by perturbation theory with r²SCAN.", "The optical frequencies at Γ are without the shift of the longitudinal modes.", "On a superlattice under 10 Å across the displacements may be off by 5% or more, since it has few of the long waves on which they rest.", "The sums over the modes are given whether or not the crystal survives to each temperature, and leave out anharmonicity and thermal expansion.", "An instability between the calculated wavevectors could be missed, as could a weak one to a uniform strain.", "The Debye temperature is that of a Debye spectrum with the same mean frequency, and can lie far from the usual one, which rests on the sound waves.", "The dispersion's lines are in the reciprocal axes of the conventional cell, and run from Γ up to the wave that doubles the primitive cell. A point with * is interpolated, which is least sure for the lowest branches, and can make a real mode imaginary. At ζ = 0 the longitudinal modes have their shift for that direction. On a superlattice under 10 Å across, a low mode with * can be off by half or more, as one was in our test of HfVGe.", "Wavevectors q are in the reciprocal axes of the conventional cell. After ≡ comes the shortest equivalent one.", "The values leave out spin–orbit coupling."], "caution": "The crystal's structure or ground state is in some doubt; see the notes after the results.", "values": {"has_imaginary_modes": false, "highest_frequency_cm-1": 352, "optical_frequencies_at_gamma_cm-1": [45, 47, 53, 53, 61, 65, 74, 74, 79, 79, 82, 85, 87, 88, 89, 103, 109, 111, 121, 127, 142, 143, 145, 177, 184, 188, 188, 204, 205, 210, 211, 215, 216, 220, 223, 229, 235, 243, 249, 250, 267, 268, 278, 278, 279, 281, 285, 301, 302, 332, 345], "highest_longitudinal_frequency_at_gamma_cm-1": 352, "frequencies_at_zone_boundary_cm-1": {"q = (1, 0, 0) ≡ (0, 1, 0)": [21, 37, 39, 42, 44, 49, 56, 60, 62, 70, 70, 78, 79, 82, 83, 85, 88, 89, 109, 109, 117, 119, 128, 137, 143, 146, 176, 184, 184, 187, 206, 206, 210, 213, 218, 219, 222, 228, 230, 232, 240, 247, 260, 263, 271, 278, 278, 280, 287, 288, 312, 322, 334, 352], "q = (0, 0, 1/2)": [27, 27, 34, 34, 48, 48, 60, 60, 63, 63, 69, 69, 84, 84, 88, 88, 88, 88, 112, 112, 114, 114, 139, 139, 144, 144, 180, 180, 190, 190, 204, 204, 213, 213, 215, 215, 225, 225, 235, 235, 248, 248, 265, 265, 277, 277, 278, 278, 288, 288, 302, 302, 342, 342], "q = (1, 0, 1/2) ≡ (0, 1, 1/2)": [29, 29, 46, 46, 47, 47, 54, 54, 62, 62, 75, 75, 83, 83, 86, 86, 89, 89, 105, 105, 119, 119, 133, 133, 144, 144, 180, 180, 186, 186, 206, 206, 212, 212, 220, 220, 225, 225, 231, 231, 242, 242, 263, 263, 275, 275, 278, 278, 288, 288, 315, 315, 344, 344], "q = (1/2, 1/2, 0)": [49, 49, 70, 70, 73, 74, 79, 81, 84, 85, 86, 87, 92, 94, 101, 102, 104, 104, 116, 122, 126, 137, 153, 156, 178, 180, 187, 187, 189, 191, 203, 204, 212, 214, 224, 224, 228, 232, 233, 235, 238, 249, 256, 261, 264, 264, 268, 270, 296, 296, 307, 310, 325, 329], "q = (1/2, 1/2, 1/2)": [49, 49, 71, 71, 72, 72, 81, 81, 84, 84, 87, 87, 94, 94, 96, 96, 105, 105, 119, 119, 134, 134, 153, 153, 180, 180, 186, 186, 191, 191, 204, 204, 213, 213, 221, 221, 231, 231, 236, 236, 241, 241, 260, 260, 265, 265, 268, 268, 296, 296, 308, 308, 327, 327]}, "dispersion_cm-1": {"(ζ, 0, 0)": {"ζ = 0": [0, 0, 0, 45, 47, 53, 53, 61, 67, 74, 74, 79, 79, 82, 85, 87, 89, 94, 103, 109, 111, 121, 127, 142, 143, 170, 177, 187, 188, 188, 204, 210, 211, 215, 216, 220, 223, 229, 235, 243, 249, 250, 265, 267, 268, 278, 279, 281, 285, 301, 301, 302, 332, 345], "ζ = 1/2*": [48, 49, 70, 70, 73, 73, 79, 81, 84, 86, 86, 87, 93, 94, 101, 101, 103, 104, 118, 121, 126, 137, 153, 156, 178, 180, 187, 187, 189, 190, 203, 203, 212, 214, 224, 224, 229, 230, 232, 236, 238, 249, 257, 261, 264, 264, 268, 270, 295, 296, 307, 310, 325, 329], "ζ = 1": [21, 37, 39, 42, 44, 49, 56, 60, 62, 70, 70, 78, 79, 82, 83, 85, 88, 89, 109, 109, 117, 119, 128, 137, 143, 146, 176, 184, 184, 187, 206, 206, 210, 213, 218, 219, 222, 228, 230, 232, 240, 247, 260, 263, 271, 278, 278, 280, 287, 288, 312, 322, 334, 352]}, "(0, ζ, 0)": {"ζ = 0": [0, 0, 0, 45, 48, 53, 53, 61, 65, 74, 76, 79, 79, 83, 85, 87, 88, 89, 104, 111, 112, 121, 127, 142, 143, 145, 177, 183, 188, 188, 204, 205, 210, 211, 215, 217, 223, 226, 235, 243, 245, 250, 256, 267, 275, 278, 278, 279, 281, 290, 302, 321, 332, 352], "ζ = 1/2*": [17, 23, 31, 41, 46, 52, 54, 60, 62, 67, 76, 79, 79, 83, 86, 88, 89, 95, 97, 110, 112, 125, 127, 140, 142, 145, 176, 184, 186, 188, 205, 205, 210, 214, 214, 217, 222, 227, 234, 238, 243, 246, 259, 265, 272, 278, 278, 279, 286, 289, 307, 322, 333, 352], "ζ = 1": [21, 37, 39, 42, 44, 49, 56, 60, 62, 70, 70, 78, 79, 82, 83, 85, 88, 89, 109, 109, 117, 119, 128, 137, 143, 146, 176, 184, 184, 187, 206, 206, 210, 213, 218, 219, 222, 228, 230, 232, 240, 247, 260, 263, 271, 278, 278, 280, 287, 288, 312, 322, 334, 352]}, "(0, 0, ζ)": {"ζ = 0": [0, 0, 0, 47, 47, 53, 54, 61, 65, 74, 75, 79, 82, 85, 85, 87, 88, 89, 103, 109, 114, 121, 131, 142, 143, 145, 177, 183, 188, 192, 204, 205, 210, 213, 215, 216, 220, 229, 230, 242, 249, 249, 258, 268, 277, 278, 278, 281, 285, 290, 301, 302, 339, 345], "ζ = 1/4*": [14, 18, 25, 39, 47, 51, 60, 62, 65, 67, 71, 76, 81, 86, 86, 88, 88, 89, 106, 111, 114, 118, 134, 142, 143, 144, 178, 182, 189, 191, 204, 205, 211, 213, 214, 216, 222, 228, 231, 240, 248, 249, 261, 267, 277, 278, 278, 279, 287, 290, 302, 302, 340, 344], "ζ = 1/2": [27, 27, 34, 34, 48, 48, 60, 60, 63, 63, 69, 69, 84, 84, 88, 88, 88, 88, 112, 112, 114, 114, 139, 139, 144, 144, 180, 180, 190, 190, 204, 204, 213, 213, 215, 215, 225, 225, 235, 235, 248, 248, 265, 265, 277, 277, 278, 278, 288, 288, 302, 302, 342, 342]}}, "density_of_states": {"bin_width_cm-1": 20, "percent_of_modes": [0, 2, 6, 10, 11, 8, 6, 2, 3, 8, 8, 11, 4, 9, 5, 4, 3, 1]}, "mean_frequency_cm-1": 173, "mean_frequency_by_element_cm-1": {"Ba": 91, "Zn": 143, "Sn": 127, "S": 221}, "debye_temperature_of_the_mean_frequency_K": 332, "widest_gap_cm-1": 0, "zero_point_energy_meV_per_atom": 32.2, "vibrational_free_energy_meV_per_atom": {"50 K": 31, "100 K": 27, "200 K": 7, "298 K": -23, "600 K": -159, "1000 K": -399}, "vibrational_entropy_J_per_K_mol_atoms": {"50 K": 4.4, "100 K": 12.3, "200 K": 25.2, "298 K": 34.2, "600 K": 51.0, "1000 K": 63.6}, "isochoric_heat_capacity_J_per_K_mol_atoms": {"50 K": 7.6, "100 K": 15.3, "200 K": 21.5, "298 K": 23.3, "600 K": 24.5, "1000 K": 24.8}, "isochoric_specific_heat_at_298_K_J_per_g_K": 0.338, "mean_on_site_force_constant_N_per_m": {"Ba": 81, "Zn": 107, "Sn": 150, "S": 101}, "rms_displacement_along_one_axis_at_298_K_Å": {"Ba": 0.111, "Zn": 0.117, "Sn": 0.1, "S": 0.106}, "rms_displacement_along_one_axis_at_0_K_Å": {"Ba": 0.041, "Zn": 0.05, "Sn": 0.039, "S": 0.054}, "rms_displacement_by_axis_at_298_K_Å": {"Ba": {"a": 0.092, "b": 0.115, "c": 0.122}, "Zn": {"a": 0.111, "b": 0.119, "c": 0.122}, "Sn": {"a": 0.096, "b": 0.098, "c": 0.106}, "S": {"a": 0.1, "b": 0.105, "c": 0.112}}}, "structure": {"cell": {"a": 4.01, "b": 18.021, "c": 12.552}, "sites": [["Ba", "4a", 0, 0.1121, 0], ["Ba", "4a", 0, 0.1271, 0.3843], ["Zn", "4a", 0, 0.4369, 0.2547], ["Sn", "4a", 0, 0.2123, 0.6725], ["S", "4a", 0, 0.07, 0.6557], ["S", "4a", 0, 0.2846, 0.0367], ["S", "4a", 0, 0.305, 0.3137], ["S", "4a", 0, 0.3488, 0.6899], ["S", "4a", 0, 0.5003, 0.4094]], "relaxed_in": "r²SCAN+rVV10", "starting_structure": "a calculated one from the Alexandria database"}, "ground_state": {"method": "r²SCAN+rVV10", "program": "dft", "energy_above_hull_meV_per_atom": 49, "magnetic_order": "none"}, "notes_on_the_results": {"notes": ["The zone's boundary is listed only where a wave doubles the cell. The softest mode there has 62% of its kinetic energy on Ba, 18% on S and 17% on Sn.", "The spectrum has no gap wider than 6 cm⁻¹.", "The remaining notes are on the crystal's structure and ground state.", "At its size, the gap in r²SCAN+rVV10 is typically 20 to 40% too narrow, by our tests, and can be under half the real one."]}, "run_times": {"this_property": ["r²SCAN+rVV10 single point, 145 runs: from 18 s (18 atoms, 128 k-points) to 3.5 min (36 atoms, 64 k-points) on 16 vCPUs, summing to 2.8 h.", "r²SCAN DFPT permittivity and Born charges with their ground state (18 atoms, 81 k-points, further k-points of its own for the field's response): 2.8 min on 16 vCPUs (Intel Xeon).", "phonopy, phonon spectrum and thermal properties from given force constants (18 atoms): 6 s on 4 vCPUs (Intel Xeon).", "phonopy, phonon density of states from given force constants (18 atoms): 2 s on 4 vCPUs (Intel Xeon).", "phonopy, phonon dispersion from given force constants (18 atoms): 1 s on 4 vCPUs (Intel Xeon).", "Together these used 45 vCPU-hours."]}}